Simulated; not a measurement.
{"formula": "HfTa8Nb2", "space_group": "C2/m", "property": "electric field gradients and quadrupole couplings", "method": {"name": "r²SCAN", "program": "dft", "known_error": "In our tests on 74 crystals, 83 quadrupole couplings of various elements lay typically 10% from the measured ones, and within 25% four times in five, though small ones can be far off."}, "notes": ["The gradients are for atoms at rest. Vzz is the tensor's principal value of largest size. A coupling is the size of eQVzz/h, for the isotope's tabulated quadrupole moment Q (Stone, IAEA, INDC(NDS)-0833, 2021). A site's number counts its element's sites in the structure's order.", "Spin–orbit coupling is left out, which can move the gradients at and beside Hf and Ta. In our tests it moved some heavy elements' by next to nothing, and Bi's in Bi₂Se₃ by over half."], "caution": "Some of these results are doubtful; see the notes after them.", "structure": {"cell": {"a": 16.976, "b": 3.317, "c": 7.447, "beta": 105.27}, "sites": [["Hf", "2a", 0, 0, 0], ["Ta", "4i", 0.0916, 0, 0.451], ["Ta", "4i", 0.1821, 0, 0.9071], ["Ta", "4i", 0.3574, 0, 0.815], ["Ta", "4i", 0.4537, 0, 0.2854], ["Nb", "4i", 0.2738, 0, 0.3649]], "relaxed_in": "r²SCAN", "starting_structure": "a calculated one from the Alexandria database"}, "values": {"sites": {"Hf": {"Vzz_1e21_V_per_m2": 4.36, "asymmetry": 0.27, "isotope": "177Hf", "quadrupole_coupling_size_MHz": 355, "highest_NQR_line_MHz": 75.5}, "Ta1": {"Vzz_1e21_V_per_m2": 3.73, "asymmetry": 0.18, "isotope": "181Ta", "quadrupole_coupling_size_MHz": 286, "highest_NQR_line_MHz": 61.1}, "Ta2": {"Vzz_1e21_V_per_m2": 3.09, "asymmetry": 0.07, "isotope": "181Ta", "quadrupole_coupling_size_MHz": 237, "highest_NQR_line_MHz": 50.7}, "Ta3": {"Vzz_1e21_V_per_m2": 8.73, "asymmetry": 0.28, "isotope": "181Ta", "quadrupole_coupling_size_MHz": 669, "highest_NQR_line_MHz": 142}, "Ta4": {"Vzz_1e21_V_per_m2": 7.36, "asymmetry": 0.39, "isotope": "181Ta", "quadrupole_coupling_size_MHz": 564, "highest_NQR_line_MHz": 119}, "Nb": {"Vzz_1e21_V_per_m2": 1.64, "asymmetry": 0.14, "Vzz_axis": "along b", "isotope": "93Nb", "quadrupole_coupling_size_MHz": 12.7, "highest_NQR_line_MHz": 2.11}}}, "ground_state": {"method": "r²SCAN", "program": "dft", "energy_above_hull_meV_per_atom": 46, "magnetic_order": "none"}, "notes_on_the_results": {"notes": ["At Nb, a coarser mesh of k-points changes the gradient by 10%.", "By Löwdin's projections, Nb's d orbitals hold 4.42 electrons, and dxy + dx²−y² − (dxz + dyz)/2 − dz² is −0.03, with z along the axis of Vzz. These counts move charge from anions to cations, so they compare only between sites with like neighbours, and to about 0.03 electron. A positive imbalance makes Vzz more positive, but uneven p orbitals, which aren't counted, often outweigh it.", "At Hf, Ta1, Ta2, Ta3 and Ta4, a coarser mesh of k-points may change the gradient by up to a quarter, or by 0.04 × 10²¹ V/m² where it is small."]}, "run_times": {"this_property": ["r²SCAN single point with electric field gradients, 2 runs (11 atoms): 18 s (450 k-points) and 31 s (1,125 k-points) on 16 vCPUs (AMD EPYC).", "r²SCAN single point (11 atoms, 450 k-points): 21 s on 16 vCPUs (AMD EPYC).", "Together these used 19 vCPU-minutes."]}}